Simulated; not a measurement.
{"formula": "NaP4N7", "space_group": "C2/c", "property": "spin–orbit splittings at the band edges", "method": {"name": "r²SCAN with spin–orbit coupling", "program": "dft", "known_error": "In our tests on 11 semiconductors with no atom heavier than tellurium, r²SCAN's split-off energies were typically 5% under the measured ones (in Carrier and Wei, arXiv:cond-mat/0403409), while its gaps are usually too narrow, and its spin splittings have had only one test against measurement (Sakano et al., arXiv:1205.3005)."}, "notes": ["The bands, and so the gap, were made self-consistent with spin–orbit coupling, with no atom moved.", "The crystal has an inversion, which with time reversal keeps every level twofold, so no band's spins are split.", "Coordinates of k are in the reciprocal axes of the conventional cell.", "The remaining notes are on the crystal's structure and ground state.", "The gap in r²SCAN is typically 20 to 30% too narrow, by our tests."], "values": {"r²SCAN_gap_without_the_coupling_eV": 4.85, "r²SCAN_gap_with_the_coupling_eV": 4.85, "valence_top_at": "Γ", "conduction_bottom_at": "near k = (0, 0.33, 0)", "valence_spin_splitting_meV": 0, "valence_spin_splitting_coefficient_α_eV_Å": 0, "conduction_spin_splitting_meV": 0, "conduction_spin_splitting_coefficient_α_eV_Å": 0}, "structure": {"cell": {"a": 12.333, "b": 8.525, "c": 5.146, "beta": 102.67}, "sites": [["Na", "4e", 0, 0.2069, 0.25], ["P", "8f", 0.1225, 0.4188, 0.7864], ["P", "8f", 0.1724, 0.0771, 0.8015], ["N", "4e", 0, 0.521, 0.25], ["N", "8f", 0.1303, 0.0488, 0.07], ["N", "8f", 0.1425, 0.2491, 0.6881], ["N", "8f", 0.1845, 0.4515, 0.1081]], "relaxed_in": "r²SCAN", "starting_structure": "a calculated one from the Materials Project"}, "ground_state": {"method": "r²SCAN", "program": "dft", "energy_above_hull_meV_per_atom": 0, "magnetic_order": "none"}, "notes_on_the_results": {"notes": ["Without the coupling, neither edge is a threefold level that lies clear of the other bands, so no split-off energy is given."]}, "run_times": {"this_property": ["r²SCAN+SOC single point with band energies (24 atoms, 36 k-points, with a search for the band edges over many further k-points): 13 s on 16 vCPUs (AMD EPYC)."]}}